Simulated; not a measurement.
{"formula": "ZrSnS3", "space_group": "Pnma", "property": "quasiparticle band gap", "method": {"name": "G₀W₀ from r²SCAN, without phonons or spin–orbit coupling, but for the values that name the coupling", "program": "dft", "known_error": "In our tests on nine chalcogenides, nitrides and silicides of early transition metals, G₀W₀ from r²SCAN missed the measured gap by 0.15 eV on average, and was usually too wide."}, "notes": ["For the gap with spin–orbit coupling, each band edge is moved as the coupling moves it in r²SCAN.", "The DFT code gives the quasiparticle levels, and our own scripts extrapolate them in plane waves and k-points and interpolate them onto a denser mesh of k-points.", "Coordinates of k are in the reciprocal axes of the conventional cell."], "values": {"band_gap_eV": 1.8, "gap_type": "direct, or nearly so", "valence_top_at": "near k = (0.15, 0, 0)", "conduction_bottom_at": "near k = (0.15, 0, 0)", "least_direct_gap_eV": 1.8, "numerical_error_eV": 0.05, "quasiparticle_weight_at_valence_top": 0.76, "quasiparticle_weight_at_conduction_bottom": 0.76, "gap_between_the_same_states_in_r²SCAN_eV": 1.15, "gap_between_the_same_states_with_bare_exchange_eV": 7.2, "band_gap_with_spin_orbit_eV": 1.8, "least_direct_gap_with_spin_orbit_eV": 1.8}, "measured": ["Measured: band gap 1.21 eV (powder, optical measurement).", "Measured: band gap 1.16 eV (powder, optical measurement)."], "structure": {"cell": {"a": 9.303, "b": 3.728, "c": 13.83}, "sites": [["Zr", "4c", 0.1622, 0.25, 0.0484], ["Sn", "4c", 0.0445, 0.25, 0.6715], ["S", "4c", 0.0113, 0.25, 0.8921], ["S", "4c", 0.1702, 0.25, 0.4928], ["S", "4c", 0.2719, 0.25, 0.2167]], "relaxed_in": "r²SCAN+rVV10", "starting_structure": "a measured one from the Crystallography Open Database"}, "ground_state": {"method": "r²SCAN+rVV10", "program": "dft", "energy_above_hull_meV_per_atom": 0, "band_gap_eV": 1.13, "band_gap_with_spin_orbit_eV": 1.13, "magnetic_order": "none"}, "notes_on_the_results": {"notes": ["G₀W₀ starts from r²SCAN without rVV10, whose gap on this structure is 1.14 eV.", "Other k-points, in another valley or along a flat band, lie so near an edge in energy that whether the gap is direct is too close to tell. Taken at face value, the conduction band is 0.07 eV higher at the zone-boundary point k = (0.5, 0, 0.5) than at a point near k = (0.15, 0, 0).", "On 12 k-points, with the screening and the empty bands cut off at 100 eV, G₀W₀'s gap is an unconverged 1.75 eV. Extrapolating the mesh, from 8 and 12 points, changes that by 0.00 eV. Extrapolating the basis, by runs with harder PAW files and cutoffs of up to 260 eV on a coarser mesh, and by a remainder that is fitted to higher cutoffs in small cells, changes it by +0.05 eV. An edge lies between the mesh's points, where the correction is interpolated. The numerical error is about ±0.05 eV, mostly from the basis.", "Spin–orbit coupling changes r²SCAN's gap by under 0.02 eV."]}, "run_times": {"this_property": ["G₀W₀@r²SCAN quasiparticle energies with their ground state, 3 runs (20 atoms): from 32 s (3 k-points, 2,413 bands, 165 eV screening cutoff) to 58 s (12 k-points, 1,177 bands, 100 eV screening cutoff) on 16 vCPUs, summing to 2.3 min.", "G₀W₀@r²SCAN quasiparticle energies with their ground state, 2 runs (20 atoms, 3 k-points): 38 s (1,177 bands, 100 eV screening cutoff) and 44 s (1,276 bands, 105 eV screening cutoff) on 4 vCPUs (AMD EPYC).", "G₀W₀@r²SCAN quasiparticle energies with their ground state (20 atoms, 3 k-points, 4,670 bands, 260 eV screening cutoff): 69 s on 60 vCPUs (Intel Xeon).", "r²SCAN+rVV10 single point with band energies, 2 runs (20 atoms, 20 k-points): 11 s (bands at 3 k-points) and 14 s (bands at 5 k-points) on 4 vCPUs (AMD EPYC).", "r²SCAN single point, 2 runs (20 atoms): 8 s (20 k-points) and 48 s (84 k-points) on 4 vCPUs.", "r²SCAN single point with band energies (20 atoms, 20 k-points, bands at 93 k-points): 15 s on 16 vCPUs (AMD EPYC).", "r²SCAN single point with band energies (20 atoms, 20 k-points, bands at 14 k-points): 28 s on 4 vCPUs (Intel Xeon).", "r²SCAN+SOC single point with band energies (20 atoms, 20 k-points, with a search for the band edges over many further k-points): 15 s on 16 vCPUs (AMD EPYC).", "r²SCAN single point with band energies (20 atoms, 20 k-points, bands at 3 k-points): 12 s on 4 vCPUs (Intel Xeon 6975P-C).", "Together these used 2.1 vCPU-hours."]}}